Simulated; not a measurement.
{"formula": "Ni12Zn3Al", "space_group": "P4/mmm", "property": "magnetic ground state among collinear orders", "method": {"name": "r²SCAN", "program": "dft", "known_error": "On metals of V to Ni other than oxides and halides in our tests, it told rightly whether a magnet has a net moment or is an antiferromagnet in 82 of 96, made strong magnets' net moments 14% too large on average, and gave moments to 13 of 22 that have no magnetic order. Its competing phases and elements may have used any of our builds. Put on one zero, their energies agreed within 0.13 meV per atom in nine of ten, but about one magnetic run in fifty ended in another state."}, "notes": ["The moments are spins alone, and a site's is that within a sphere whose radius is about 0.4 of its atom's shortest bond.", "A label such as Ni1 counts that element's sites, in the structure's order.", "Moments that are too large can reverse the polarisation's sign, as they do in iron.", "In our tests r²SCAN made most magnetic metals' net moments too large, a few by over half. A weak moment can be several times too large, and even a large one may not be real."], "caution": "Some of these results are doubtful; see the notes after them.", "structure": {"cell": {"a": 3.531, "c": 14.127}, "sites": [["Ni", "1a", 0, 0, 0], ["Ni", "1b", 0, 0, 0.5], ["Ni", "2g", 0, 0, 0.2504], ["Ni", "4i", 0, 0.5, 0.1251], ["Ni", "4i", 0, 0.5, 0.3756], ["Zn", "1c", 0.5, 0.5, 0], ["Zn", "2h", 0.5, 0.5, 0.2499], ["Al", "1d", 0.5, 0.5, 0.5]], "relaxed_in": "r²SCAN", "starting_structure": "a calculated one from the Alexandria database"}, "values": {"magnetic_order": "ferromagnetic", "kind_of_order_is_decided_in_this_method": true, "net_moment_μB_per_formula_unit": 5.3, "magnetisation_T": 0.35, "site_moments_μB": {"Ni1": 0.53, "Ni2": 0.42, "Ni3": 0.53, "Ni4": 0.54, "Ni5": 0.45, "Al": -0.03}, "spin_polarisation_at_fermi_level_percent": -60, "list_of_orders": [{"order": "parallel spins", "energy_meV_per_magnetic_atom": 0}, {"order": "spins opposed in all of the Ni3–Ni4 pairs at 2.50 Å and all of the Ni1–Ni3 pairs at 3.54 Å (0.2 to 0.6 μB on Ni)", "energy_meV_per_magnetic_atom": 22}, {"order": "spins opposed in all of the Ni1–Ni3 pairs at 3.54 Å (0.5 μB on only 2/3 of the Ni)", "energy_meV_per_magnetic_atom": 22}]}, "ground_state": {"method": "r²SCAN", "program": "dft", "energy_above_hull_meV_per_atom": 17}, "notes_on_the_results": {"notes": ["By their coarse meshes of k-points, the list's energies can be several meV off.", "The polarisation is averaged over about 0.1 eV, and is negative since it favours the minority spin.", "This is the lowest state found from 31 collinear starts. The list's distances and energies, per Ni, are from rougher runs with fewer k-points, on the structure relaxed from parallel spins. With the two compared states relaxed and with the full k-points, the best other state lies 21 meV per Ni higher. The list leaves out the state without moments, which lies at +48."]}}